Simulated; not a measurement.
{"material": "5 layers of WSe₂, stacked as AbA BcB CbC BcB CaC", "series": ["5 layers of WSe₂: the stacking changes"], "method": "Plane-wave PAW DFT in VASP, with static nuclei and a dipole correction, for a free-standing stack. It's relaxed in r²SCAN+rVV10 at 380 eV and 12×12 k-points, and again in each of rev-vdW-DF2, optB86b-vdW and LDA, on that method's own lattice. The lattice is the lone layer's. HSE06-D3(BJ) gives single points on the r²SCAN+rVV10 structures, at 350 eV and 6×6 k-points. Levels are generalised Kohn–Sham ones, on the mesh and the lines of symmetry, or for HSE06 on its mesh and at the main method's edges and valleys. Spin–orbit coupling is left out unless it's named, and starts with spin were tried in r²SCAN+rVV10. Each layer's type of structure is assumed, and it may never have been made in that form. The stacking is chosen, and keeps its threefold symmetry. It needn't be the lowest. The FFT grids are set by hand, so that compared runs share them, and VASP warns wherever one is under its accurate size.", "definitions": "A stacking's letters are its planes' sites from the bottom, with capitals for the anions and a space between layers. Two layers are parallel if the sites run the same way from the first plane of each to its second. The binding energy is against the layers alone on the same lattice, per area of one interface, and a spacing is between the facing planes of atoms. The potential's step is the electrostatic potential in the vacuum above less that below, and so is positive where the dipole points up. An electron's vacuum level is that much higher below than above. The polarisation is the dipole per area, which is ε₀ times the step. The moved electrons are those that cross the middle of a gap as the layers are put together.", "known_errors": ["Against measurements, r²SCAN+rVV10's mean absolute error, as a share of their mean, is 16% for the steps of BN's and four dichalcogenides' parallel stacks of 2 to 6 layers (chiefly Wang et al., arXiv:2108.07659, and Cao et al., arXiv:2407.20303; 14 values, mostly too low; 18% in changes between like cases, with 13 of 16 the right way; mark met); 0.3% for hexagonal layers' lattice constants, against their bulk crystals' (11 values, mostly too high; 2.2% in changes between like cases, with 53 of 53 the right way; mark met); 1.6% for the distances between layers' middles, against their bulk crystals' (13 values, mostly too high; 3.4% in changes between like cases, with 67 of 67 the right way; mark met). The marks are our own, and were set beforehand.", "r²SCAN+rVV10's steps are 10% off measured ones in bilayers and 20% in thicker stacks, for BN and dichalcogenides. It puts MoS₂'s above those of WS₂, MoSe₂ and WSe₂, where the one study of all four puts it lowest.", "The LDA has no long-range dispersion. Its binding energies in an early sample of bilayers differ from r²SCAN+rVV10's by 34% (144 cases, mostly below, and 50% at worst).", "Band edges and gaps weren't checked against measurements. These methods' gaps, HSE06's included, are usually under a free layer's quasiparticle gap."], "layers": [{"layer": "WSe₂", "structure": "trigonal prismatic (H)", "r²SCAN+rVV10": {"own_lattice_constant_A": 3.303, "strain_percent": 0.0, "size_of_its_own_step_V": 0.0}}], "each_layer_against_the_one_below": ["parallel", "antiparallel", "antiparallel", "parallel"], "lattice_constant_A": {"r²SCAN+rVV10": 3.303, "rev-vdW-DF2": 3.299, "optB86b-vdW": 3.297, "LDA": 3.252}, "binding_energy_meV_per_A2": {"r²SCAN+rVV10": 22.21, "LDA": 12.93}, "spacings_from_the_bottom_A": {"r²SCAN+rVV10": [3.279, 3.259, 3.26, 3.282], "rev-vdW-DF2": [3.185, 3.178, 3.179, 3.187], "optB86b-vdW": [3.198, 3.188, 3.189, 3.2], "LDA": [3.081, 3.072, 3.074, 3.083]}, "potential's_step_mV": {"r²SCAN+rVV10": -95.6, "rev-vdW-DF2": -106.5, "optB86b-vdW": -101.5, "LDA": -132.6, "HSE06-D3(BJ)": -89.9}, "methods_agree_on_its_sign": "yes", "polarisation_pC_per_m": {"r²SCAN+rVV10": -0.846, "rev-vdW-DF2": -0.943, "optB86b-vdW": -0.899, "LDA": -1.174, "HSE06-D3(BJ)": -0.796}, "rise_of_the_mean_potential_at_the_atoms_from_each_layer_to_the_next_mV": {"r²SCAN+rVV10": [-39.4, -0.5, -0.7, -53.6], "rev-vdW-DF2": [-41.9, -1.0, -0.7, -61.1], "rev-vdW-DF2 with spin–orbit coupling": [-41.7, -1.3, -0.6, -60.0], "optB86b-vdW": [-40.3, -1.0, -0.7, -57.6], "LDA": [-50.7, -1.5, -1.0, -76.6], "HSE06": [-36.4, -0.5, -0.6, -51.2]}, "electrons_moved_up_across_each_gap_1e12_per_cm2": {"r²SCAN+rVV10": [1.33, -0.02, -0.01, 1.48]}, "gap_eV": {"r²SCAN+rVV10": 1.227, "rev-vdW-DF2": 1.039, "rev-vdW-DF2 with spin–orbit coupling": 0.931, "optB86b-vdW": 1.063, "LDA": 0.95, "HSE06": 1.619}, "valence_and_conduction_edges_against_the_vacuum_above_eV": {"r²SCAN+rVV10": [-5.116, -3.889], "rev-vdW-DF2": [-5.144, -4.105], "rev-vdW-DF2 with spin–orbit coupling": [-5.085, -4.154], "optB86b-vdW": [-5.103, -4.04], "LDA": [-5.133, -4.183], "HSE06": [-5.288, -3.669]}, "their_places": {"r²SCAN+rVV10": ["Γ, with 4%, 22%, 37%, 29% and 8% on the layers from the bottom", "0.53 of the way from Γ to K, with 10%, 26%, 36%, 23% and 5% on the layers from the bottom"], "rev-vdW-DF2 with spin–orbit coupling": ["K, with 0%, 0%, 0%, 1% and 99% on the layers from the bottom", "0.56 of the way from Γ to K, with 20%, 31%, 19%, 23% and 7% on the layers from the bottom"], "HSE06": ["Γ, with 4%, 22%, 37%, 29% and 8% on the layers from the bottom", "0.53 of the way from Γ to K, with 10%, 26%, 36%, 23% and 5% on the layers from the bottom"]}, "r²SCAN+rVV10_structure": {"cell_A": [[2.8606, -1.6516, 0.0], [2.8606, 1.6516, 0.0], [0.0, 0.0, 44.0]], "fractional_positions": {"Se": "0.0000 0.0000 0.1619; 0.0000 0.0000 0.2377; 0.3333 0.3333 0.3122; 0.3333 0.3333 0.3880; 0.6667 0.6667 0.4621; 0.6667 0.6667 0.5379; 0.3333 0.3333 0.6120; 0.3333 0.3333 0.6878; 0.6667 0.6667 0.7624; 0.6667 0.6667 0.8382", "W": "0.3333 0.3333 0.1997; 0.6667 0.6667 0.3501; 0.3333 0.3333 0.5000; 0.6667 0.6667 0.6499; 0.0000 0.0000 0.8003"}}, "run_times": ["r²SCAN+rVV10 relaxation in VASP, 3 runs (3 atoms): 64 to 112 s each on 8 vCPUs (AMD EPYC).", "r²SCAN+rVV10 relaxation in VASP (15 atoms): 711 s on 16 vCPUs (AMD EPYC).", "r²SCAN+rVV10 single point and bands in VASP (15 atoms): 405 s on 32 vCPUs (AMD EPYC).", "rev-vdW-DF2 relaxation in VASP, 2 runs (3 atoms): 71 to 74 s each on 8 vCPUs (AMD EPYC).", "rev-vdW-DF2 relaxation in VASP (15 atoms): 348 s on 16 vCPUs (AMD EPYC).", "rev-vdW-DF2 single point and bands in VASP (15 atoms): 284 s on 16 vCPUs (AMD EPYC).", "rev-vdW-DF2 single point and bands with spin–orbit coupling in VASP (15 atoms): 897 s on 32 vCPUs (AMD EPYC).", "optB86b-vdW relaxation in VASP, 2 runs (3 atoms): 71 to 81 s each on 8 vCPUs (AMD EPYC, Intel Xeon).", "optB86b-vdW relaxation in VASP (15 atoms): 475 s on 16 vCPUs (AMD EPYC).", "optB86b-vdW single point and bands in VASP (15 atoms): 261 s on 16 vCPUs (AMD EPYC).", "LDA relaxation in VASP, 2 runs (3 atoms): 26 to 29 s each on 8 vCPUs (AMD EPYC).", "LDA relaxation in VASP (15 atoms): 456 s on 16 vCPUs (AMD EPYC).", "LDA single point and bands in VASP (15 atoms): 160 s on 16 vCPUs (AMD EPYC).", "r²SCAN+rVV10 single points with spin in VASP (15 atoms): 1,107 s on 16 vCPUs (AMD EPYC).", "r²SCAN+rVV10 single points of the layers, together and alone, in VASP (15 atoms): 1,386 s on 16 vCPUs (AMD EPYC).", "HSE06-D3(BJ) single point in VASP (15 atoms): 1,074 s on 32 vCPUs (AMD EPYC)."]}